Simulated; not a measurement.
{"formula": "InSnSb2", "space_group": "R-3m", "property": "Bader charges", "method": {"name": "r²SCAN+rVV10, with Bader's analysis of the density", "program": "our DFT code", "known_error": "In our tests on over 100 crystals, our DFT code's and VASP's mean charges of an element differed by 0.01 e in the median, and by about 0.3 e at most, in perchlorates, where our DFT code's match a calculation with all the electrons."}, "notes": ["A Bader charge is not an oxidation state: in a salt it's usually smaller, and in an alloy it also counts how the atoms share the space.", "Our own script averages the atoms' charges, and gives any maximum of the density on a bond between two like atoms of a non-metal or metalloid to those atoms.", "Electrons between the atoms, as in an electride, count as an atom's unless the density has a maximum there.", "The values leave out spin–orbit coupling."], "structure": {"cell": {"a": 4.292, "c": 21.125}, "sites": [["In", "3a", 0, 0, 0], ["Sn", "3b", 0, 0, 0.5], ["Sb", "6c", 0, 0, 0.2502]], "relaxed_in": "r²SCAN+rVV10", "starting_structure": "a calculated one from the Alexandria database"}, "values": {"mean_charges_e": {"In": 0.46, "Sn": 0.39, "Sb": -0.42}, "mean_basin_volumes_Å3": {"In": 23.2, "Sn": 25.1, "Sb": 32.0}}, "ground_state": {"method": "r²SCAN+rVV10", "program": "our DFT code", "energy_above_hull_meV_per_atom": 73, "magnetic_order": "none"}, "run_times": {"this_property": ["Our DFT code, r²SCAN+rVV10 single point with Bader charges (4 atoms, 2,048 k-points): 20 s on 4 vCPUs (AMD EPYC)."]}}